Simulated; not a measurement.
{"material": "amorphous Si₂₉Ga₈Te₆₃", "nominal_atomic_percent": {"Ga": 8.0, "Si": 29.0, "Te": 63.0}, "how_its_cells_were_made": "A learned potential (a NEP) cooled 6 melts of about 100 atoms (starting temperature 1200 K) at 0.7 K/ps, under 0.3 GPa, and another, PET-MAD, annealed them. VASP, in r²SCAN+rVV10 without spin, then relaxed each glass's atoms and volume at 0 K. The melts were cooled under a load, which was chosen to bring six trial glasses near their measured densities. So fast a quench leaves more disorder than a real glass has, and the composition may really crystallise or unmix.", "cell": "Number 3 of 6. One cell's values scatter about the glass's.", "atoms_in_the_cell": {"Ga": 8, "Si": 29, "Te": 63}, "structure": {"method": "A learned potential's quench, last relaxed in r²SCAN+rVV10 by our DFT code.", "cubic_cell_side_angstrom": 15.148, "positions_angstrom": {"Ga": [[8.81, 9.39, 11.7], [5.56, 3.98, 3.72], [0.62, 14.27, 11.01], [8.28, 7.14, 5.3], [14.93, 14.98, 5.55], [8.05, 13.65, 6.51], [9.94, 0.39, 9.62], [5.38, 11.75, 4.37]], "Si": [[13.35, 1.14, 8.01], [6.53, 14.79, 9.89], [0.79, 11.43, 0.15], [14.73, 14.68, 14.76], [0.61, 10.05, 11.69], [4.72, 6.45, 5.93], [13.89, 2.52, 1.6], [7.9, 13.43, 14.4], [0.33, 14.71, 1.82], [2.73, 4.87, 13.0], [8.53, 12.13, 2.73], [0.39, 3.33, 10.55], [9.17, 12.99, 12.41], [12.64, 5.02, 3.95], [0.87, 11.68, 8.77], [11.77, 5.86, 1.94], [7.87, 12.96, 10.41], [5.14, 4.51, 15.06], [2.21, 11.1, 3.1], [5.75, 4.48, 6.64], [10.64, 9.27, 3.04], [13.39, 6.9, 10.86], [2.02, 11.97, 5.31], [10.56, 7.76, 8.54], [7.97, 14.34, 2.98], [10.51, 7.38, 6.24], [11.33, 5.94, 11.53], [3.44, 5.28, 9.24], [8.77, 5.54, 14.34]], "Te": [[4.44, 6.31, 3.45], [9.7, 13.05, 8.58], [4.66, 3.24, 12.91], [0.43, 3.81, 13.01], [7.31, 11.35, 0.61], [7.88, 11.26, 5.08], [10.12, 7.45, 13.23], [2.22, 13.79, 9.04], [5.92, 4.9, 9.12], [15.14, 11.0, 6.45], [5.71, 14.04, 7.63], [12.11, 8.23, 1.25], [15.06, 5.64, 3.48], [6.39, 9.93, 12.44], [4.66, 14.48, 11.59], [6.54, 6.61, 14.73], [8.96, 0.05, 0.79], [1.59, 15.02, 13.31], [1.16, 1.93, 2.1], [9.18, 0.26, 4.91], [6.18, 0.05, 13.8], [0.34, 9.78, 2.01], [3.1, 6.71, 11.32], [14.13, 5.06, 0.93], [12.83, 1.19, 14.87], [14.04, 1.22, 10.54], [14.55, 5.26, 9.27], [11.92, 5.26, 6.3], [2.31, 10.7, 13.42], [6.31, 8.21, 6.66], [14.58, 8.07, 12.78], [4.65, 2.47, 5.69], [2.3, 14.45, 5.25], [1.91, 9.52, 9.62], [14.93, 2.31, 6.49], [7.89, 4.49, 5.24], [14.25, 11.99, 10.69], [13.41, 13.88, 7.41], [3.94, 10.95, 6.46], [12.87, 8.64, 9.14], [2.67, 2.87, 9.61], [13.73, 14.03, 3.4], [4.37, 10.01, 2.64], [5.45, 14.23, 3.37], [12.25, 2.55, 3.5], [13.73, 12.38, 14.47], [8.42, 8.14, 2.85], [8.74, 9.31, 9.09], [2.51, 6.42, 7.17], [6.03, 11.25, 10.02], [2.35, 13.13, 1.41], [9.86, 4.44, 1.24], [10.07, 5.46, 9.45], [8.7, 3.59, 12.75], [11.74, 9.33, 5.3], [10.78, 14.92, 12.06], [7.74, 1.79, 9.74], [10.96, 11.69, 2.35], [11.49, 3.73, 12.7], [11.07, 2.07, 8.02], [10.68, 11.0, 12.54], [5.95, 2.76, 1.48], [2.9, 5.71, 0.23]]}}, "density": {"method": "The volume that VASP's r²SCAN+rVV10 gave after the learned potential's quench.", "known_error": "It was about 4% under the measured density in 32 chalcogenide glasses and films.", "g_per_cm3": 4.5}, "thermal_conductivity": {"method": "Calculated by the harmonic theory of Allen and Feldman, in r²SCAN+rVV10 without spin, by our plane-wave PAW DFT code. That relaxed the cell's atoms again at its volume, to 0.003 eV/Å, and found its force constants by perturbation theory, at 420 eV and Γ. They were interpolated to 4×4×4 wavevectors, with the long-ranged forces of the Born charges. A mode's diffusivity sums its couplings to the others by the heat flux, and we gave that sum's delta function a Gaussian's standard deviation of 0.36 meV, which is four spacings of the lower half of the modes. The modes have Bose–Einstein statistics, and the structure is frozen at every temperature. Anharmonicity, the long free paths of sound waves, any electrons' heat and a film's interfaces are left out.", "known_error": "It usually reads low, and it failed its check on changes. For about 35 chalcogenide glasses and films at room temperature, it gave a median of about 0.75 of the measured value, and 0.6 to 1.15 for eight in ten. Most bulk selenides read about 0.7, as did Ge₂Sb₂Te₅, the best-measured film, while one laboratory's films and two Te-rich glasses mostly read high. It followed the changes among bulk Ge–Ga–Se glasses, but among like tellurides it did worse than assuming none. Other temperatures are unchecked, and many such glasses soften or crystallise below 600 K.", "cautions": ["Some of these results are doubtful; see the notes after them."], "at_300_k_w_per_m_k": 0.127, "along_x_y_and_z_at_300_k_w_per_m_k": [0.107, 0.111, 0.162], "by_temperature_w_per_m_k": {"100 K": 0.115, "150 K": 0.121, "200 K": 0.124, "250 K": 0.126, "300 K": 0.127, "400 K": 0.128, "500 K": 0.129, "600 K": 0.129}, "notes_on_the_results": {"cautions": ["In this cell, some interpolated modes away from Γ are imaginary, and are left out."]}}, "dielectric_response": {"method": "Perturbation theory in r²SCAN+rVV10 by our DFT code, on one shifted k-point, with the ions' part from the harmonic modes at Γ. One soft mode can dominate that part in a cell.", "known_error": "These weren't checked against measurements, and defect levels in a quenched cell's gap can inflate them. In 99 chalcogenide cells the electronic constant was a median 6% above that of a method in VASP, and the static one 9%. In this cell, the program warned that the k-points may be too few for this response.", "electronic_dielectric_constant": 8.5, "static_dielectric_constant": 10.9, "mean_born_charges_e": {"Ga": 2.12, "Si": 1.68, "Te": -1.04}}, "run_times": ["r²SCAN+rVV10 relaxation, perturbation theory with a field and Allen–Feldman sums in our DFT code (100 atoms): 3,730 s on 16 vCPUs (AMD EPYC)."]}